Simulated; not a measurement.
{"formula": "Tl3Sm3NpS8", "space_group": "R-3m", "property": "band gap", "method": {"name": "HSE06, without phonons or spin–orbit coupling", "program": "our DFT code", "known_error": "We have no test on such magnets, and in our tests on four magnetic dioxides of actinides HSE06 missed the measured gap by 0.3 eV on average."}, "notes": ["Whether the gap is direct is judged in the zone of the magnetic cell, which is twice as large as the crystal's primitive cell and folds its bands.", "Real 4f levels can lie within the gap, and absorb light below it.", "Spin–orbit coupling, which is left out, splits a partly filled f shell, and may change this gap markedly.", "The remaining notes are on the crystal's structure and ground state.", "Sm is calculated as trivalent, with its 4f electrons held in the core, so their moment and levels are left out. Its PAW file is pslibrary's, regenerated with an added f projector that was set by agreement with VASP.", "Sm's empty 4f level may really lie below the conduction band, and narrow the gap.", "A partly filled 5f shell has several states in r²SCAN, and a calculation can end in one that is up to 0.1 eV per atom above the lowest, with another gap and another ranking of the magnetic orders.", "The ground state's moments on neptunium are the spins alone, without the orbital moments that spin–orbit coupling brings. The real moments on neptunium, and their order, may be quite different, or they may vanish.", "r²SCAN puts the filled 5f levels of neptunium too high and the empty ones too low, so the real gap may be much wider than r²SCAN's.", "The ground state's values with spin–orbit coupling are our DFT code's without it, plus the changes that VASP finds in r²SCAN, since our DFT code can't add it with our PAW files that hold 4f electrons in the core.", "r²SCAN+rVV10 can choose the wrong magnetic order, or give one to a crystal that really has none."], "caution": "The crystal's structure or ground state is in some doubt; see the notes after the results.", "values": {"band_gap_eV": 1.78, "gap_type": "indirect", "least_direct_gap_eV": 1.91, "band_gap_with_spin_orbit_eV": null}, "structure": {"cell": {"a": 8.125, "c": 22.36}, "sites": [["Tl", "9d", 0.5, 0, 0.5], ["Sm", "9e", 0.5, 0, 0], ["Np", "3a", 0, 0, 0], ["S", "6c", 0, 0, 0.2655], ["S", "18h", 0.1612, 0.8388, 0.0662]], "relaxed_in": "r²SCAN+rVV10", "starting_structure": "a calculated one from the Alexandria database"}, "ground_state": {"method": "r²SCAN+rVV10", "program": "our DFT code", "energy_above_hull_meV_per_atom": 31, "band_gap_eV": 1.06, "band_gap_with_spin_orbit_eV": 1.04, "magnetic_order_without_4f_moments": "antiferromagnetic", "kind_of_order_is_decided_in_this_method": false}, "notes_on_the_results": {"notes": ["HSE06 with spin–orbit coupling isn't set up here for magnets. The change that the coupling makes in VASP's r²SCAN would leave a gap of 1.76 eV, but what it does to this partly filled shell there needn't hold in HSE06.", "The remaining notes are on the crystal's structure and ground state.", "The magnetic order is undecided, since the states that were compared may fill their orbitals differently."]}, "run_times": {"this_property": ["Our DFT code, HSE06 single point with band energies, 2 runs (30 atoms, 8 k-points, bands at 5 k-points, spin-polarised): 7.8 to 8.0 min each on 32 vCPUs (AMD EPYC).", "Our DFT code, PBEsol+U single point, 2 runs (30 atoms, 4 k-points, spin-polarised): 15 s to 3.1 min each on 4 vCPUs (AMD EPYC).", "Our DFT code, PBEsol+U search for the lowest filling of the orbitals (30 atoms, 4 k-points, spin-polarised, light settings): 74 s on 4 vCPUs (AMD EPYC).", "Together these used 8.8 vCPU-hours."]}}